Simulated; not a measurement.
{"formula": "Ag3TaTe2Se2", "space_group": "Cmm2", "property": "surface energy and band edges", "of": {"face": "(0 0 1)", "terminations": ["half a plane of Ag, with 2 Se at 1.71 Å beneath it as cut", "half a plane of Ag, with 2 Te at 1.55 Å beneath it as cut"]}, "method": {"name": "r²SCAN+rVV10 on a slab, with HSE06 for the band edges that are marked so", "program": "dft", "known_error": "In our tests on ten faces, ionisation energies were on average 0.4 eV off in HSE06 and 0.8 in r²SCAN, and up to 1.1 and 1.7 too low (MgO), and seven faces' affinities 0.3 and 0.4 eV off on average, and up to 0.9 and 1.2; the surface energy is untested."}, "notes": ["The band edges are the crystal's own, and leave out the face's states in the gap, which either side may hold.", "The cut leaves half of one plane on each side, and a face that ends in a whole plane can have very different values.", "The cut breaks 2.6 Ag–Se (2.63 Å) and 2.6 Ag–Te (2.71 Å) bonds per nm², besides 2.6 Ag–Ta (3.10 to 3.14 Å) contacts, for the two new faces together.", "The slab's two sides differ, so its energy and stress are their means, and any pair of numbers is in the order of the terminations.", "The slab is bare and stoichiometric. A learned potential (PET-OMat) chose its cut and starting positions, from which r²SCAN+rVV10 relaxed it, with its middle held. A reconstruction may have been missed.", "The values leave out spin–orbit coupling.", "The remaining notes are on the crystal's structure and ground state.", "r²SCAN+rVV10 puts Cu's and Ag's filled d levels too high, so such a compound's gap is typically 0.6 to 1.1 eV too narrow, and can close."], "caution": "Some of these results are doubtful; see the notes after them.", "structure": {"cell": {"a": 8.58, "b": 9.116, "c": 6.233}, "sites": [["Ag", "2a", 0, 0, 0], ["Ag", "4c", 0.25, 0.25, 0.4907], ["Ta", "2a", 0, 0, 0.4968], ["Te", "4d", 0.26, 0, 0.2484], ["Se", "4e", 0, 0.2191, 0.7258]], "relaxed_in": "r²SCAN+rVV10", "starting_structure": "a calculated one, made by putting other elements into a structure from the Materials Project or the Crystallography Open Database and relaxing it with the learned potential PET-OMat", "slab": {"atoms": 64, "thickness_A": 24.9, "surface_cell": {"a": 8.58, "b": 9.12, "gamma": 90.0}}}, "values": {"mean_surface_energy_J_per_m2": 0.41, "ionisation_energy_eV": [4.27, 4.5], "electron_affinity_eV": [2.81, 3.04], "ionisation_energy_hse06_eV": [4.45, 4.74], "electron_affinity_hse06_eV": [2.48, 2.77], "empty_surface_states_below_conduction_bottom_eV": 0.32, "mean_tensile_surface_stress_averaged_over_directions_N_per_m": 0.1, "outer_atoms_move_out_from_slab_middle_A": [{"Ag": -0.28}, {"Ag": -0.23}]}, "ground_state": {"method": "r²SCAN+rVV10", "program": "dft", "energy_above_hull_meV_per_atom": 73, "magnetic_order": "none"}, "notes_on_the_results": {"notes": ["Another cut of this face, which the learned potential puts about as low or lower, wasn't calculated to the end or failed a check."]}, "run_times": {"this_property": ["The learned potential PET-OMat, first guess at the structure, which DFT may not use (8 atoms): 11 s on 4 vCPUs (AMD EPYC).", "The learned potential PET-OMat, screening and relaxations of candidate slabs, 3 runs (at most 128 atoms): from 42 s (1 face) to 3.9 min (12 faces) on 16 vCPUs (AMD EPYC), summing to 6.1 min.", "r²SCAN+rVV10 single point, 12 runs: from 22 s (24 atoms, 12 k-points, cell with vacuum) to 1.8 min (32 atoms, 81 k-points, cell with vacuum) on 16 vCPUs (Intel Xeon), summing to 9.4 min.", "r²SCAN+rVV10 single point, 5 runs: from 17 s (8 atoms, 4×4×4 k-mesh) to 41 s (24 atoms, 4 k-points, cell with vacuum) on 4 vCPUs (Intel Xeon), summing to 2.4 min.", "r²SCAN+rVV10 relaxation in a fixed cell, 6 runs (cell with vacuum): from 29 s (48 atoms, 4 k-points, 5 steps) to 73 s (40 atoms, 6 k-points, 7 steps) on 16 vCPUs, summing to 4.8 min.", "r²SCAN+rVV10 single point with band energies, 3 runs (cell with vacuum): from 1.7 min (40 atoms, 12 k-points, bands at 17 k-points) to 5.0 min (48 atoms, 9 k-points, bands at 13 k-points) on 16 vCPUs (Intel Xeon), summing to 9.0 min.", "r²SCAN+rVV10 single point with band energies, 2 runs (8 atoms, bands at 1 k-point): 12 s (32 k-points) and 22 s (105 k-points) on 4 vCPUs (Intel Xeon).", "HSE06 single point with band energies (8 atoms, 105 k-points, bands at 6 k-points): 46 s on 16 vCPUs (Intel Xeon).", "HSE06 single point, 3 runs (4 k-points, cell with vacuum): from 68 s (24 atoms) to 2.2 min (48 atoms) on 16 vCPUs, summing to 5.2 min.", "Together these used 9.7 vCPU-hours.", "These runs were for 4 cuts of its faces together."]}}